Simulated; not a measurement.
{"series": "The ions of ReHₙ, in the gas", "what_changes": "the number of H ligands, n", "about": "These values are gathered from the members' own records, and the series may have further members that aren't given here. A pair of members is compared in the methods that have both. The methods disagree on it if two put it in opposite orders, each by more than any stated margin, and it's otherwise too close to tell if one is within that margin. Signs are counted likewise. A percentage is null where the mean size is within the margin. Agreement between methods doesn't show that they're right.", "quantities": [{"quantity": "the vertical ionisation energy, in eV", "methods_and_checks": ["Single points in PySCF, in a triple-zeta basis with diffuse functions (quadruple zeta for CCSD(T)), on ωB97X-D3(BJ) structures, with a shared spin–orbit shift and, unless the value is vertical, zero-point energy. A member may never have been made. The check that follows covers only the members that are marked as within it. On 24 measured vertical ionisation energies of transition metals' compounds (d⁰ and d¹⁰ halides and oxides, metallocenes and two carbonyls), ωB97M-V is off by a mean of 0.22 eV (2.3%), which passes the limit of 5% that was set beforehand, as do its trends."], "members": [{"member": "ReH", "ωB97M-V": 7.61, "PBE0-D3(BJ)": 7.27, "r²SCAN-D4": 7.2, "B2GP-PLYP-D3(BJ)": 7.46, "CCSD(T)": 7.38}, {"member": "ReH2", "note": "In the reference determinant of B2GP-PLYP-D3(BJ), ReH2⁺ at the neutral's structure is a mixture of spins (⟨S²⟩ is 6.60, against 6.00 for a pure quintet), which makes B2GP-PLYP-D3(BJ) less sure. The quartet of ReH2 lies too close to its sextet to be sure of its spin.", "ωB97M-V": 8.97, "PBE0-D3(BJ)": 8.82, "r²SCAN-D4": 8.75, "B2GP-PLYP-D3(BJ)": 8.86, "CCSD(T)": 8.91}, {"member": "ReH3", "note": "In the reference determinant of CCSD(T), ReH3⁺ at the neutral's structure is a mixture of spins (⟨S²⟩ is 4.06, against 3.75 for a pure quartet), which makes CCSD(T) and B2GP-PLYP-D3(BJ) less sure. The triplet of ReH3 lies too close to its quintet to be sure of its spin.", "ωB97M-V": 9.0, "PBE0-D3(BJ)": 8.93, "r²SCAN-D4": 8.87, "B2GP-PLYP-D3(BJ)": 8.98, "CCSD(T)": 8.96}, {"member": "ReH4", "ωB97M-V": 8.18, "PBE0-D3(BJ)": 8.06, "r²SCAN-D4": 7.98, "B2GP-PLYP-D3(BJ)": 8.12, "CCSD(T)": 8.12}], "agreement": {"margin": 0.05, "all methods": {"on_each_member's_sign": {"agree": 4, "disagree": 0}, "on_each_pair's_order": {"agree": 5, "disagree": 0, "too_close_to_tell": 1}}, "PBE0-D3(BJ) against ωB97M-V": {"on_each_member's_sign": {"agree": 4, "disagree": 0}, "on_each_pair's_order": {"agree": 5, "disagree": 0, "too_close_to_tell": 1}, "mean_difference": -0.17, "mean_absolute_difference_as_percent_of_the_mean_size": 2.0, "mean_absolute_difference_in_changes_between_members_as_percent_of_their_mean_size": 16.9}, "r²SCAN-D4 against ωB97M-V": {"on_each_member's_sign": {"agree": 4, "disagree": 0}, "on_each_pair's_order": {"agree": 5, "disagree": 0, "too_close_to_tell": 1}, "mean_difference": -0.24, "mean_absolute_difference_as_percent_of_the_mean_size": 2.8, "mean_absolute_difference_in_changes_between_members_as_percent_of_their_mean_size": 17.3}, "B2GP-PLYP-D3(BJ) against ωB97M-V": {"on_each_member's_sign": {"agree": 4, "disagree": 0}, "on_each_pair's_order": {"agree": 5, "disagree": 0, "too_close_to_tell": 1}, "mean_difference": -0.085, "mean_absolute_difference_as_percent_of_the_mean_size": 1.0, "mean_absolute_difference_in_changes_between_members_as_percent_of_their_mean_size": 8.9}, "CCSD(T) against ωB97M-V": {"on_each_member's_sign": {"agree": 4, "disagree": 0}, "on_each_pair's_order": {"agree": 5, "disagree": 0, "too_close_to_tell": 1}, "mean_difference": -0.0975, "mean_absolute_difference_as_percent_of_the_mean_size": 1.2, "mean_absolute_difference_in_changes_between_members_as_percent_of_their_mean_size": 11.5}}}, {"quantity": "the adiabatic ionisation energy, in eV", "methods_and_checks": ["Single points in PySCF, in a triple-zeta basis with diffuse functions (quadruple zeta for CCSD(T)), on ωB97X-D3(BJ) structures, with a shared spin–orbit shift and, unless the value is vertical, zero-point energy. A member may never have been made. Each ion has the lowest form that any start reached. Other isomers weren't searched for, and may lie lower. The check that follows covers only the members that are marked as within it. On 23 measured adiabatic ionisation energies of transition metals' compounds (small oxides, carbonyls, Cp compounds and three monofluorides), ωB97M-V is off by a mean of 0.22 eV (2.9%), which passes the limit of 5% that was set beforehand, as do its trends."], "members": [{"member": "ReH", "ωB97M-V": 7.61, "PBE0-D3(BJ)": 7.27, "r²SCAN-D4": 7.2, "B2GP-PLYP-D3(BJ)": 7.46, "CCSD(T)": 7.38}, {"member": "ReH2", "note": "The quartet of ReH2 lies too close to its sextet to be sure of its spin.", "ωB97M-V": 7.57, "PBE0-D3(BJ)": 7.55, "r²SCAN-D4": 7.51, "B2GP-PLYP-D3(BJ)": 7.48, "CCSD(T)": 7.58}, {"member": "ReH3", "note": "The triplet of ReH3 lies too close to its quintet to be sure of its spin.", "ωB97M-V": 7.71, "PBE0-D3(BJ)": 7.72, "r²SCAN-D4": 7.67, "B2GP-PLYP-D3(BJ)": 7.64, "CCSD(T)": 7.72}, {"member": "ReH4", "ωB97M-V": 8.21, "PBE0-D3(BJ)": 8.09, "r²SCAN-D4": 8.01, "B2GP-PLYP-D3(BJ)": 8.15, "CCSD(T)": 8.16}], "agreement": {"margin": 0.05, "all methods": {"on_each_member's_sign": {"agree": 4, "disagree": 0}, "on_each_pair's_order": {"agree": 5, "disagree": 0, "too_close_to_tell": 1}}, "PBE0-D3(BJ) against ωB97M-V": {"on_each_member's_sign": {"agree": 4, "disagree": 0}, "on_each_pair's_order": {"agree": 5, "disagree": 0, "too_close_to_tell": 1}, "mean_difference": -0.118, "mean_absolute_difference_as_percent_of_the_mean_size": 1.6, "mean_absolute_difference_in_changes_between_members_as_percent_of_their_mean_size": 56.9}, "r²SCAN-D4 against ωB97M-V": {"on_each_member's_sign": {"agree": 4, "disagree": 0}, "on_each_pair's_order": {"agree": 5, "disagree": 0, "too_close_to_tell": 1}, "mean_difference": -0.178, "mean_absolute_difference_as_percent_of_the_mean_size": 2.3, "mean_absolute_difference_in_changes_between_members_as_percent_of_their_mean_size": 61.9}, "B2GP-PLYP-D3(BJ) against ωB97M-V": {"on_each_member's_sign": {"agree": 4, "disagree": 0}, "on_each_pair's_order": {"agree": 5, "disagree": 0, "too_close_to_tell": 1}, "mean_difference": -0.0925, "mean_absolute_difference_as_percent_of_the_mean_size": 1.2, "mean_absolute_difference_in_changes_between_members_as_percent_of_their_mean_size": 14.4}, "CCSD(T) against ωB97M-V": {"on_each_member's_sign": {"agree": 4, "disagree": 0}, "on_each_pair's_order": {"agree": 5, "disagree": 0, "too_close_to_tell": 1}, "mean_difference": -0.065, "mean_absolute_difference_as_percent_of_the_mean_size": 1.0, "mean_absolute_difference_in_changes_between_members_as_percent_of_their_mean_size": 38.6}}}, {"quantity": "the adiabatic electron affinity, in eV", "methods_and_checks": ["Single points in PySCF, in a triple-zeta basis with diffuse functions (quadruple zeta for CCSD(T)), on ωB97X-D3(BJ) structures, with a shared spin–orbit shift and, unless the value is vertical, zero-point energy. A member may never have been made. Each ion has the lowest form that any start reached. Other isomers weren't searched for, and may lie lower. The check that follows covers only the members that are marked as within it. On 36 measured adiabatic electron affinities of transition metals' compounds (mostly oxides and carbonyls, with only two halides), ωB97M-V is off by a mean of 0.20 eV (9.8%), which passes the limit of 12% that was set beforehand, as do its trends."], "members": [{"member": "ReH", "ωB97M-V": 0.74, "PBE0-D3(BJ)": 0.8, "r²SCAN-D4": 0.85, "B2GP-PLYP-D3(BJ)": 0.69, "CCSD(T)": 0.84}, {"member": "ReH2", "note": "The quartet of ReH2 lies too close to its sextet to be sure of its spin.", "ωB97M-V": 1.55, "PBE0-D3(BJ)": 1.24, "r²SCAN-D4": 1.16, "B2GP-PLYP-D3(BJ)": 1.42, "CCSD(T)": 1.4}, {"member": "ReH3", "note": "With the spin–orbit shift, which the relaxation lacks, the relaxed ReH3⁻ is 0.07 eV higher than at the neutral's structure, so it may not be the lowest form. The triplet of ReH3 lies too close to its quintet to be sure of its spin.", "ωB97M-V": 1.43, "PBE0-D3(BJ)": 1.19, "r²SCAN-D4": 1.13, "B2GP-PLYP-D3(BJ)": 1.35, "CCSD(T)": 1.36}, {"member": "ReH4", "ωB97M-V": 1.5, "PBE0-D3(BJ)": 1.46, "r²SCAN-D4": 1.35, "B2GP-PLYP-D3(BJ)": 1.34, "CCSD(T)": 1.55}], "agreement": {"margin": 0.05, "all methods": {"on_each_member's_sign": {"agree": 4, "disagree": 0}, "on_each_pair's_order": {"agree": 3, "disagree": 1, "too_close_to_tell": 2}}, "PBE0-D3(BJ) against ωB97M-V": {"on_each_member's_sign": {"agree": 4, "disagree": 0}, "on_each_pair's_order": {"agree": 4, "disagree": 0, "too_close_to_tell": 2}, "mean_difference": -0.133, "mean_absolute_difference_as_percent_of_the_mean_size": 12.5, "mean_absolute_difference_in_changes_between_members_as_percent_of_their_mean_size": 52.4}, "r²SCAN-D4 against ωB97M-V": {"on_each_member's_sign": {"agree": 4, "disagree": 0}, "on_each_pair's_order": {"agree": 4, "disagree": 0, "too_close_to_tell": 2}, "mean_difference": -0.183, "mean_absolute_difference_as_percent_of_the_mean_size": 18.2, "mean_absolute_difference_in_changes_between_members_as_percent_of_their_mean_size": 66.0}, "B2GP-PLYP-D3(BJ) against ωB97M-V": {"on_each_member's_sign": {"agree": 4, "disagree": 0}, "on_each_pair's_order": {"agree": 4, "disagree": 0, "too_close_to_tell": 2}, "mean_difference": -0.105, "mean_absolute_difference_as_percent_of_the_mean_size": 8.0, "mean_absolute_difference_in_changes_between_members_as_percent_of_their_mean_size": 15.2}, "CCSD(T) against ωB97M-V": {"on_each_member's_sign": {"agree": 4, "disagree": 0}, "on_each_pair's_order": {"agree": 4, "disagree": 0, "too_close_to_tell": 2}, "mean_difference": -0.0175, "mean_absolute_difference_as_percent_of_the_mean_size": 7.1, "mean_absolute_difference_in_changes_between_members_as_percent_of_their_mean_size": 34.8}}}, {"quantity": "the peak of the total cross section for ionisation by electrons, in Å²", "methods_and_checks": ["The binary-encounter-Bethe (BEB) model, on PySCF's Hartree–Fock orbitals with its threshold moved to DFT's ionisation energy, or on G₀W₀'s levels from ωB97X-D3(BJ). Both have core potentials beyond Ne. On 1 measured peak cross section of a transition metal's compound, BEB on Hartree–Fock's levels is off by 0.30 Å² (2.0%), but that is too few to judge."], "members": [{"member": "ReH", "BEB on Hartree–Fock's levels": 6.25, "BEB on G₀W₀'s levels": 7.81}, {"member": "ReH2", "note": "The quartet of ReH2 lies too close to its sextet to be sure of its spin.", "BEB on Hartree–Fock's levels": 6.43, "BEB on G₀W₀'s levels": 7.3}, {"member": "ReH3", "note": "The triplet of ReH3 lies too close to its quintet to be sure of its spin.", "BEB on Hartree–Fock's levels": 6.68, "BEB on G₀W₀'s levels": 7.65}, {"member": "ReH4", "BEB on Hartree–Fock's levels": 7.42, "BEB on G₀W₀'s levels": 8.66}], "agreement": {"BEB on G₀W₀'s levels against BEB on Hartree–Fock's levels": {"on_each_member's_sign": {"agree": 4, "disagree": 0}, "on_each_pair's_order": {"agree": 4, "disagree": 2}, "mean_difference": 1.16, "mean_absolute_difference_as_percent_of_the_mean_size": 17.3, "mean_absolute_difference_in_changes_between_members_as_percent_of_their_mean_size": 62.2}}}, {"quantity": "the mean static electronic polarisability, in Å³", "methods_and_checks": ["ωB97M-V without its VV10 term, in PySCF, with all electrons in x2c-TZVPPall and diffuse functions. The polarisability is the electronic part alone, from the dipole in small static fields. The check that follows covers only the members that are marked as within it. On 16 measured polarisabilities (of hydrides, halides, three metallocenes and OsO4), ωB97M-V is off by a mean of 0.31 Å³ (3.6%), which passes the limit of 6% that was set beforehand, as do its trends."], "members": [{"member": "ReH", "ωB97M-V": 9.1}, {"member": "ReH2", "note": "The quartet of ReH2 lies too close to its sextet to be sure of its spin.", "ωB97M-V": 7.0}, {"member": "ReH3", "note": "The triplet of ReH3 lies too close to its quintet to be sure of its spin.", "ωB97M-V": 7.13}, {"member": "ReH4", "ωB97M-V": 6.96}]}]}